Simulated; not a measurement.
{"formula": "Cu3AsS2Se2", "space_group": "I-42m", "property": "random alloy", "of": {"alloy": "Cu3As(S1-xSex)4", "x": 0.5}, "method": {"name": "r²SCAN on a special quasirandom cell of 96 atoms, at 0 K and without the entropy of mixing; the gap is HSE06's without spin–orbit coupling, self-consistent on one k-point, plus what a dense mesh adds in the end members, and with degenerate band edges averaged", "program": "The DFT code, and icet 4.0 for the arrangement", "known_error": "In our tests on 80 compounds of Cu or Ag, HSE06 missed the measured gap by 0.35 eV on average, and was usually too narrow; in 15 alloys, mostly of tetrahedral semiconductors, its bowing was 0.2 eV off on average."}, "notes": ["The distances are means over each shared site's 4 nearest atoms.", "Coordinates of k are in the reciprocal axes of the conventional cell."], "values": {"band_gap_eV": 0.22, "band_gap_with_spin_orbit_eV": 0.15, "gap_type": "indirect", "valence_top_at": "Γ", "conduction_bottom_at": "zone-boundary point k = (0.5, 0.5, 0)", "least_direct_gap_eV": 0.35, "gaps_to_the_conduction_edge_at_other_points_eV": {"zone-boundary point k = (0.5, 0.5, 0.5)": 0.58}, "bowing_at_this_x_eV": 0.37, "bowing_with_spin_orbit_eV": 0.56, "end_members_gaps_in_this_structure_eV": {"Cu3AsS4": 0.73, "Cu3AsSe4": -0.1}, "mixing_energy_meV_per_atom": 6.8, "interaction_parameter_eV_per_shared_site": 0.054, "formation_energy_eV_per_atom": -0.233, "density_g_per_cm3": 5.13, "volume_Å3_per_atom": 19.71, "volume_above_vegards_law_percent": 0.0, "mean_nearest_neighbour_distances_Å": {"Cu–S": 2.27, "Cu–Se": 2.4, "As–S": 2.3, "As–Se": 2.42}}, "structure": {"cell": {"a": 5.41, "c": 10.777}, "sites": [["Cu", "2a", 0, 0, 0], ["Cu", "4d", 0, 0.5, 0.25], ["As", "2b", 0, 0, 0.5], [{"S": 0.5, "Se": 0.5}, "8i", 0.2493, 0.2493, 0.1275]], "relaxed_in": "r²SCAN", "starting_structure": "one between the relaxed Cu3AsS4 and Cu3AsSe4, both begun in the structure of Cu3AsS4, which is a calculated one from the Materials Cloud three-dimensional crystals database, as copied in the data set Massive Atomic Diversity"}, "ground_state": {"method": "r²SCAN", "program": "dft", "energy_above_hull_meV_per_atom": 27}, "notes_on_the_results": {"notes": ["The gap with spin–orbit coupling is HSE06's, less the 0.07 eV that the coupling takes from r²SCAN's gap in this cell.", "Cu3AsSe4's gap counts as negative, since its bands are inverted.", "Among measured and predicted phases the hull is of Cu9As4S12 (R3), CuSe (P-3m1) and As2Se3 (P2_1/c), and lies 20 meV per atom below the end members in this structure, from which the mixing energy is taken.", "The mixing energy takes the end members on the cell's own k-points, and would be 6.9 meV per atom with them on their usual meshes. In our tests on small cells of metals, the k-points left errors of up to 4 meV per atom in the mixing energy.", "The structure is the supercell's average, in Cu3AsS4's symmetry, and the atoms lie up to 0.20 Å from its sites. A learned potential took the relaxation's first steps, and DFT finished it.", "The formation energy is relative to fcc Cu, black As (not its usual form), trigonal Se and orthorhombic S₈."]}, "run_times": {"this_property": ["r²SCAN single point, 6 runs (8 atoms): from 9 s (245 k-points, light settings) to 17 s (75 k-points, spin-polarised) on 4 vCPUs, summing to 75 s.", "r²SCAN relaxation (8 atoms, 245 k-points, 5 steps): 10 s on 4 vCPUs (AMD EPYC 9R45).", "r²SCAN single point with band energies, 2 runs (8 atoms, 400 k-points): 16 s (bands at 14 k-points) and 31 s (bands at 153 k-points) on 4 vCPUs (AMD EPYC).", "r²SCAN single point with band energies (8 atoms, 400 k-points, bands at 463 k-points): 16 s on 16 vCPUs (AMD EPYC).", "The learned potential PET-MAD, first guess at the structure, which DFT may not use (8 atoms): 11 s on 4 vCPUs (Intel Xeon).", "r²SCAN single point, 7 runs (8 atoms): from 11 s (200 k-points, light settings) to 23 s (600 k-points) on 4 vCPUs (AMD EPYC), summing to 2.0 min.", "r²SCAN single point, 3 runs: from 24 s (8 atoms, 720 k-points) to 6.2 min (96 atoms, 60 k-points) on 16 vCPUs (AMD EPYC), summing to 7.3 min.", "r²SCAN relaxation (8 atoms, 245 k-points, 4 steps): 25 s on 4 vCPUs (AMD EPYC).", "r²SCAN relaxation (96 atoms, 2×2×2 k-mesh, 4 steps): 2.1 min on 16 vCPUs (AMD EPYC).", "r²SCAN single point with band energies, 5 runs (8 atoms): from 7 s (12 k-points, bands at 3 k-points) to 33 s (245 k-points, bands at 114 k-points) on 4 vCPUs (AMD EPYC), summing to 77 s.", "r²SCAN single point with band energies, 2 runs: 24 s (8 atoms, 245 k-points, bands at 392 k-points) and 36 s (96 atoms, 1 k-point, bands at 4 k-points) on 16 vCPUs (AMD EPYC).", "The learned potential PET-MAD, relaxations of the shaken end members, with the choice of their supercell (96 atoms): 56 s on 4 vCPUs (Intel Xeon).", "HSE06 single point with band energies, 4 runs (8 atoms, bands at 3 k-points): from 16 s (12 k-points) to 37 s (5×5×5 k-mesh) on 16 vCPUs (AMD EPYC), summing to 95 s.", "icet and the learned potential PET-MAD, search for a special quasirandom structure, and its relaxation to start DFT from (96 atoms): 53 s on 4 vCPUs (AMD EPYC).", "r²SCAN+SOC single point with band energies, 2 runs (8 atoms, 12 k-points, bands at 3 k-points): 16 to 28 s each on 4 vCPUs (AMD EPYC).", "r²SCAN+SOC single point with band energies (96 atoms, 1 k-point, bands at 2 k-points): 2.0 min on 16 vCPUs (AMD EPYC).", "HSE06 single point with unfolded bands (96 atoms, 1 k-point, bands at 3 k-points): 32 min on 32 vCPUs (AMD EPYC).", "Together these used 21 vCPU-hours.", "Its runs, timed or not, include those on its pure end members."]}}